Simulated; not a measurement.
{"formula": "Hf7ZrO16", "space_group": "I-4m2", "property": "Raman spectrum", "method": {"name": "harmonic modes at Γ, from force constants, Born charges and Raman tensors by perturbation theory in r²SCAN, with Placzek's formula for a powder's areas at 532 nm and 300 K, off resonance", "program": "The DFT code, with our own scripts for the modes, their symmetries and their areas", "known_error": "In our tests on 40 insulators, half of 110 measured Raman lines were met within 1.4%, and nine in ten within 7%; the line of largest area was the one that is measured strongest in 8 of 10 crystals (whose spectra we took from memory), and no efficiency was set against a measured one."}, "notes": ["Strongest means of largest area. Widths aren't calculated, and a narrow line may stand taller.", "Only a few kinds of bond are examined in naming a mode's motion, so it may also stretch others.", "Polar modes are given at their transverse frequencies, with only the Raman area that is scattered within about 15 cm⁻¹ of those. Their longitudinal and oblique waves scatter at other frequencies, and are left out of the lines, the total and the shares.", "The values leave out spin–orbit coupling.", "The remaining notes are on the crystal's structure and ground state.", "The gap in r²SCAN is typically 20 to 30% too narrow, by our tests."], "structure": {"cell": {"a": 7.16, "c": 10.412}, "sites": [["Hf", "2a", 0, 0, 0], ["Hf", "4f", 0, 0.5, 0.0005], ["Hf", "8h", 0.2501, 0.7501, 0.25], ["Zr", "2b", 0, 0, 0.5], ["O", "8i", 0.2484, 0, 0.152], ["O", "8i", 0.2504, 0, 0.9021], ["O", "8i", 0.2503, 0, 0.6521], ["O", "8i", 0.2515, 0, 0.4013]], "relaxed_in": "r²SCAN", "starting_structure": "an ordered model of a disordered alloy, made by putting other elements into a structure from the Materials Project or the Crystallography Open Database and relaxing it with the learned potential PET-OMat"}, "values": {"lines_allowed_by_symmetry": 45, "strongest_line_cm-1": 312, "strongest_line_percent_of_area": 54, "strongest_line_efficiency_1e-9_per_cm_per_sr": 240, "total_efficiency_1e-9_per_cm_per_sr": 440, "lines": [{"frequency_cm-1": 64, "symmetry": "E", "area_percent_of_strongest": "<1", "kinetic_energy_and_motion": "O 89%; stretches Hf–O"}, {"frequency_cm-1": 75, "symmetry": "B2", "area_percent_of_strongest": "<1", "kinetic_energy_and_motion": "Hf 76%, O 17%"}, {"frequency_cm-1": 85, "symmetry": "B1", "area_percent_of_strongest": "<1", "kinetic_energy_and_motion": "Hf 97%"}, {"frequency_cm-1": 91, "symmetry": "E", "area_percent_of_strongest": "<1", "kinetic_energy_and_motion": "Hf 89%"}, {"frequency_cm-1": 106, "symmetry": "E", "area_percent_of_strongest": 5, "kinetic_energy_and_motion": "Hf 89%"}, {"frequency_cm-1": 113, "symmetry": "A1", "area_percent_of_strongest": "<1", "kinetic_energy_and_motion": "Hf 99%"}, {"frequency_cm-1": 116, "symmetry": "E", "area_percent_of_strongest": "<1", "kinetic_energy_and_motion": "Hf 92%"}, {"frequency_cm-1": 129, "symmetry": "B2", "area_percent_of_strongest": "<1", "kinetic_energy_and_motion": "Hf 66%, Zr 31%"}, {"frequency_cm-1": 145, "symmetry": "E", "area_percent_of_strongest": "<1", "kinetic_energy_and_motion": "Hf 89%"}, {"frequency_cm-1": 170, "symmetry": "B1", "area_percent_of_strongest": "<1", "kinetic_energy_and_motion": "O 100%; stretches Hf–O"}, {"frequency_cm-1": 175, "symmetry": "E", "area_percent_of_strongest": "<1", "kinetic_energy_and_motion": "Hf 58%, O 36%"}, {"frequency_cm-1": 178, "symmetry": "A1", "area_percent_of_strongest": "<1", "kinetic_energy_and_motion": "O 100%"}, {"frequency_cm-1": 197, "symmetry": "A1", "area_percent_of_strongest": "<1", "kinetic_energy_and_motion": "Hf 88%"}, {"frequency_cm-1": 205, "symmetry": "B2", "area_percent_of_strongest": 3, "kinetic_energy_and_motion": "Hf 83%"}, {"frequency_cm-1": 219, "symmetry": "E", "area_percent_of_strongest": "<1", "kinetic_energy_and_motion": "Hf 40%, Zr 39%, O 22%"}, {"frequency_cm-1": 239, "symmetry": "B2", "area_percent_of_strongest": 14, "kinetic_energy_and_motion": "Hf 59%, Zr 27%"}, {"frequency_cm-1": 273, "symmetry": "B2", "area_percent_of_strongest": "<1", "kinetic_energy_and_motion": "O 78%"}, {"frequency_cm-1": 312, "symmetry": "A1", "area_percent_of_strongest": 100, "kinetic_energy_and_motion": "O 100%; stretches Hf–O"}, {"frequency_cm-1": 321, "symmetry": "B2", "area_percent_of_strongest": "<1", "kinetic_energy_and_motion": "O 83%; stretches Hf–O"}, {"frequency_cm-1": 323, "symmetry": "B1", "area_percent_of_strongest": "<1", "kinetic_energy_and_motion": "O 100%; stretches Hf–O"}, {"frequency_cm-1": 326, "symmetry": "E", "area_percent_of_strongest": "<1", "kinetic_energy_and_motion": "O 99%"}, {"frequency_cm-1": 338, "symmetry": "A1", "area_percent_of_strongest": "<1", "kinetic_energy_and_motion": "O 93%"}, {"frequency_cm-1": 340, "symmetry": "B2", "area_percent_of_strongest": "<1", "kinetic_energy_and_motion": "O 91%"}, {"frequency_cm-1": 340, "symmetry": "E", "area_percent_of_strongest": "<1", "kinetic_energy_and_motion": "O 90%"}, {"frequency_cm-1": 386, "symmetry": "E", "area_percent_of_strongest": "<1", "kinetic_energy_and_motion": "O 58%, Hf 32%"}, {"frequency_cm-1": 446, "symmetry": "E", "area_percent_of_strongest": 17, "kinetic_energy_and_motion": "O 99%"}, {"frequency_cm-1": 457, "symmetry": "E", "area_percent_of_strongest": "<1", "kinetic_energy_and_motion": "O 98%; stretches Hf–O"}, {"frequency_cm-1": 459, "symmetry": "B2", "area_percent_of_strongest": "<1", "kinetic_energy_and_motion": "O 100%; stretches Hf–O"}, {"frequency_cm-1": 461, "symmetry": "A1", "area_percent_of_strongest": "<1", "kinetic_energy_and_motion": "O 100%"}, {"frequency_cm-1": 463, "symmetry": "E", "area_percent_of_strongest": "<1", "kinetic_energy_and_motion": "O 94%; stretches Hf–O"}, {"frequency_cm-1": 525, "symmetry": "B2", "area_percent_of_strongest": "<1", "kinetic_energy_and_motion": "O 93%"}, {"frequency_cm-1": 526, "symmetry": "A1", "area_percent_of_strongest": "<1", "kinetic_energy_and_motion": "O 94%; stretches Hf–O"}, {"frequency_cm-1": 527, "symmetry": "E", "area_percent_of_strongest": "<1", "kinetic_energy_and_motion": "O 94%"}, {"frequency_cm-1": 557, "symmetry": "E", "area_percent_of_strongest": "<1", "kinetic_energy_and_motion": "O 100%; stretches Hf–O"}, {"frequency_cm-1": 586, "symmetry": "E", "area_percent_of_strongest": "<1", "kinetic_energy_and_motion": "O 97%; stretches Hf–O"}, {"frequency_cm-1": 588, "symmetry": "B1", "area_percent_of_strongest": "<1", "kinetic_energy_and_motion": "O 98%; stretches Hf–O"}, {"frequency_cm-1": 600, "symmetry": "B2", "area_percent_of_strongest": 5, "kinetic_energy_and_motion": "O 97%"}, {"frequency_cm-1": 607, "symmetry": "B2", "area_percent_of_strongest": 3, "kinetic_energy_and_motion": "O 98%; stretches Hf–O"}, {"frequency_cm-1": 660, "symmetry": "A1", "area_percent_of_strongest": "<1", "kinetic_energy_and_motion": "O 100%; stretches Hf–O"}, {"frequency_cm-1": 672, "symmetry": "E", "area_percent_of_strongest": 34, "kinetic_energy_and_motion": "O 99%; stretches Hf–O"}, {"frequency_cm-1": 691, "symmetry": "A1", "area_percent_of_strongest": 1, "kinetic_energy_and_motion": "O 99%"}, {"frequency_cm-1": 695, "symmetry": "E", "area_percent_of_strongest": "<1", "kinetic_energy_and_motion": "O 99%; stretches Hf–O"}, {"frequency_cm-1": 695, "symmetry": "B2", "area_percent_of_strongest": "<1", "kinetic_energy_and_motion": "O 99%; stretches Hf–O"}, {"frequency_cm-1": 731, "symmetry": "A1", "area_percent_of_strongest": "<1", "kinetic_energy_and_motion": "O 100%; stretches Hf–O"}, {"frequency_cm-1": 731, "symmetry": "B1", "area_percent_of_strongest": "<1", "kinetic_energy_and_motion": "O 100%; stretches Hf–O"}], "optical_modes_by_where_symmetry_allows_them": {"Raman": "10A1 + 5B1", "Raman and infrared": "12B2 + 18E", "neither Raman nor infrared": "6A2"}, "mean_electronic_permittivity": 4.77}, "ground_state": {"method": "r²SCAN", "program": "dft", "energy_above_hull_meV_per_atom": 45, "magnetic_order": "none"}, "notes_on_the_results": {"notes": ["In the vibration at 312 cm⁻¹, with the largest move of an atom taken as 0.1 Å, the first-order changes of length include −0.05 to +0.07 Å for Hf–O (2.05 to 2.40 Å long, and changing most at 2.40) and −0.05 to +0.06 Å for Zr–O (2.07 to 2.39 Å long, and changing most at 2.39).", "A separate calculation of its harmonic spectrum, by frozen waves, found no imaginary mode at its own wavevectors."]}, "run_times": {"this_property": ["r²SCAN DFPT Γ-point phonons, permittivity and Born charges with their ground state (24 atoms, 75 k-points, further k-points of its own for the field's response): 4.7 min on 4 vCPUs (AMD EPYC 9R45).", "r²SCAN DFPT Raman tensors and χ⁽²⁾ with their ground state (24 atoms, 3×3×3 k-mesh, further k-points of its own for the field's response): 80 s on 16 vCPUs (AMD EPYC).", "Together these used 40 vCPU-minutes."]}}